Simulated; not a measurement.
{"material": "amorphous Al₆₁Si₃₉ oxide", "nominal_atomic_percent": {"Al": 22.63, "O": 62.89, "Si": 14.47}, "how_its_cells_were_made": "The learned potential PET-MAD-S 1.6 cooled 6 melts of about 97 atoms (starting temperature 3500 to 4000 K) at 78 to 89 K/ps, with its pressure corrected to DFT's, to 45% of their starting temperature, and then to 300 K in a few ps. VASP, in r²SCAN+rVV10 without spin, then relaxed each glass's atoms and volume at 0 K. Springs kept the hot anions from pairing. So fast a quench leaves more disorder than a real glass has, and the composition may really crystallise or unmix.", "cell": "Number 3 of 6. One cell's values scatter about the glass's.", "atoms_in_the_cell": {"Al": 22, "O": 61, "Si": 14}, "structure": {"method": "A learned potential's quench, last relaxed in r²SCAN+rVV10 by our DFT code.", "cubic_cell_side_angstrom": 10.501, "positions_angstrom": {"Al": [[6.68, 2.11, 5.27], [9.59, 2.18, 1.48], [2.86, 5.51, 2.36], [10.09, 7.4, 10.38], [7.88, 3.95, 7.09], [7.26, 0.26, 2.65], [1.67, 3.55, 0.78], [4.3, 5.32, 10.09], [1.35, 9.82, 3.7], [2.94, 9.14, 5.95], [10.21, 2.16, 8.98], [9.43, 0.18, 4.66], [4.95, 10.12, 0.87], [4.32, 0.78, 3.75], [8.3, 3.98, 3.68], [4.11, 7.52, 8.11], [1.28, 8.53, 8.67], [5.83, 9.49, 5.61], [8.71, 0.04, 10.33], [1.55, 0.29, 0.41], [9.73, 8.97, 2.04], [2.11, 4.5, 5.64]], "O": [[5.52, 0.45, 2.42], [2.87, 7.22, 2.05], [7.02, 3.9, 2.53], [9.3, 5.9, 10.04], [5.42, 0.68, 5.18], [10.27, 7.64, 8.49], [7.18, 9.81, 9.85], [7.38, 1.89, 6.92], [5.47, 3.29, 4.74], [0.97, 2.46, 2.09], [5.03, 1.09, 10.4], [4.3, 3.51, 9.2], [6.92, 9.9, 7.17], [9.57, 9.08, 0.23], [9.43, 2.65, 3.25], [9.77, 7.51, 6.01], [3.61, 2.32, 3.28], [8.95, 3.46, 8.62], [4.38, 5.74, 8.22], [3.07, 4.64, 0.72], [7.95, 3.54, 5.32], [4.55, 8.52, 6.29], [5.32, 8.5, 8.79], [8.91, 0.8, 8.7], [7.81, 7.77, 8.07], [6.14, 4.06, 7.34], [3.5, 1.27, 8.29], [0.94, 3.46, 4.85], [9.16, 5.39, 3.33], [0.52, 3.74, 9.9], [2.17, 0.08, 6.48], [4.71, 4.84, 2.61], [10.09, 7.23, 1.71], [1.46, 10.27, 9.07], [5.46, 8.55, 1.47], [2.55, 8.15, 7.61], [9.33, 0.03, 6.34], [1.06, 5.01, 1.96], [7.85, 9.06, 2.31], [0.95, 9.94, 1.9], [0.92, 2.0, 7.8], [2.52, 1.93, 0.12], [6.24, 8.65, 4.15], [3.4, 3.86, 6.64], [9.99, 9.3, 3.76], [8.9, 3.56, 0.73], [8.35, 0.88, 1.4], [7.81, 0.85, 4.21], [3.2, 9.59, 0.59], [3.03, 4.76, 4.11], [0.82, 6.56, 3.88], [8.69, 5.51, 7.2], [3.72, 7.07, 10.05], [5.86, 5.24, 0.35], [10.39, 1.22, 0.07], [1.44, 5.97, 6.26], [1.55, 8.49, 5.1], [1.39, 7.87, 10.33], [6.73, 6.53, 2.54], [0.55, 0.94, 4.24], [3.1, 10.06, 4.05]], "Si": [[2.0, 0.84, 7.83], [9.46, 4.34, 9.96], [6.2, 5.12, 1.91], [9.11, 7.02, 7.43], [4.3, 3.7, 3.77], [0.53, 2.48, 3.7], [8.16, 0.55, 7.28], [6.81, 8.92, 8.58], [6.5, 8.12, 2.63], [2.87, 7.94, 0.62], [4.6, 4.21, 7.64], [3.91, 1.95, 9.68], [10.45, 5.97, 2.69], [0.71, 7.11, 5.38]]}}, "density": {"method": "The volume that VASP's r²SCAN+rVV10 gave after the learned potential's quench.", "known_error": "It was 4% from the measured density (root mean square) in 45 oxide glasses and dense films.", "g_per_cm3": 2.81}, "thermal_conductivity": {"method": "Calculated by the harmonic theory of Allen and Feldman, in r²SCAN+rVV10 without spin, by our plane-wave PAW DFT code. That relaxed the cell's atoms again at its volume, to 0.003 eV/Å, and found its force constants by perturbation theory, at 500 eV and Γ. They were interpolated to 4×4×4 wavevectors, with the long-ranged forces of the Born charges. A mode's diffusivity sums its couplings to the others by the heat flux, and we gave that sum's delta function a Gaussian's standard deviation of 1.6 meV, which is four spacings of the lower half of the modes. The modes have Bose–Einstein statistics, and the structure is frozen at every temperature. Anharmonicity, the long free paths of sound waves, any electrons' heat and a film's interfaces are left out.", "known_error": "It usually reads low, and it failed its check on films. For about 55 bulk oxide glasses at room temperature, it gave a median 0.8 of the measured value, and 0.65 to 1.1 for eight in ten. About a quarter of those were measured as diffusivities, which we multiplied by our own heat capacities. For 19 oxide and nitride films the median was 0.8 too, but that range was 0.5 to 1.6, and it predicted the changes between one laboratory's films no better than assuming none. In–Zn and In–Ga–Zn oxides read 0.45 to 0.75, and no oxide of Hf or Zr could be checked. Other temperatures are nearly unchecked, and the cold values can be much lower still, as Si₃N₄'s was at 100 K.", "at_300_k_w_per_m_k": 1.18, "along_x_y_and_z_at_300_k_w_per_m_k": [1.17, 1.24, 1.13], "by_temperature_w_per_m_k": {"100 K": 0.493, "150 K": 0.747, "200 K": 0.938, "250 K": 1.08, "300 K": 1.18, "400 K": 1.31, "500 K": 1.39, "600 K": 1.44}}, "dielectric_response": {"method": "Perturbation theory in r²SCAN+rVV10 by our DFT code, on a shifted 2×2×2 mesh, with the ions' part from the harmonic modes at Γ. One soft mode can dominate that part in a cell.", "known_error": "These weren't themselves checked against measurements. In 356 oxide cells both constants were a median 2% above those of a method in VASP, whose static constant erred by about 25% against measured oxides. That one was 1.6 to 1.8 times too high for five of nine films with much La or Zr, and only 0.4 to 0.6 of the four highest measured constants, those of Nb₂O₅, SrTa₂O₆, LaLuO₃ and a bismuth borate.", "electronic_dielectric_constant": 2.56, "static_dielectric_constant": 6.89, "mean_born_charges_e": {"Al": 2.79, "O": -1.73, "Si": 3.16}}, "run_times": ["r²SCAN+rVV10 relaxation, perturbation theory with a field and Allen–Feldman sums in our DFT code (97 atoms): 347 s on 16 vCPUs (AMD EPYC)."]}